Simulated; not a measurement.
{"formula": "ScSiSe3", "space_group": "R-3", "property": "point defect", "of": {"defect": "I on Se's site"}, "method": {"name": "r²SCAN+rVV10 supercell at one k-point, searched from several starting structures in PBEsol, corrected for its size, and set against HSE06's band edges", "program": "VASP 6.6.1, with our DFT code for the band edges and the permittivity, and pydefect 0.10.1 for the correction", "known_error": "Twenty donors' levels were 0.15 eV from measured ones on average, but the seven deeper than 0.1 eV were 0.4 off and the worst 1.4; formation energies were 0.5 eV off for Schottky and Frenkel pairs, nearly all in halides, and a like calculation of neutral oxygen vacancies was 0.8 eV off."}, "notes": ["Charges from +1 to −1 were calculated, in a supercell of 50 atoms whose images lie 10.0 Å apart. There, at one mean-value k-point, away from Γ, VASP relaxed ten defect structures with PBEsol, and then, with r²SCAN+rVV10, the best at each charge that the defect held. A relaxation stops, often at its first step in the second functional, once it is predicted to gain under 4 meV more in the first or 8 meV in the second, and that gain is counted. One that runs out of steps may have up to 50 meV left. The size correction (after Kumagai and Oba) uses a static permittivity of 5.7 to 14.7 by axis.", "Only the nearest neighbours are listed, so longer bonds may be left out.", "The remaining notes are on the crystal's structure and ground state.", "The gap in r²SCAN+rVV10 is typically 20 to 30% too narrow, by our tests."], "caution": "Some of these results are doubtful; see the notes after them.", "structure": {"cell": {"a": 6.492, "c": 19.977}, "sites": [["Sc", "6c", 0, 0, 0.1664], ["Si", "6c", 0, 0, 0.4437], ["Se", "18f", -0.0004, 0.34, 0.5857]], "relaxed_in": "r²SCAN+rVV10", "starting_structure": "a guess, made by putting other elements into another crystal's structure, and relaxing or resizing it with learned potentials"}, "values": {"host_band_gap_eV": 2.03, "stable_charges": [1, 0], "transition_levels": [{"charges": "+1/0", "above_valence_band_eV": 1.92, "below_conduction_band_eV": 0.11, "kind": "shallow donor"}], "formation_energy_with_fermi_level_at_valence_band_top_eV": {"+1": -0.13, "0": 1.79}, "formation_energy_with_fermi_level_in_mid_gap_eV": 0.88, "growth_for_these_energies": {"favours_the_defect": "most", "chemical_potentials_from_elements_at_0_K_eV": {"I": -1.06, "Se": -0.76}, "in_equilibrium_with": ["I₂ gas at 1000 K and 1 bar", "elemental Si", "solid Sc₂Se₃ from the Materials Project"]}}, "ground_state": {"method": "r²SCAN+rVV10", "program": "our DFT code", "energy_above_hull_meV_per_atom": 0, "magnetic_order": "none"}, "notes_on_the_results": {"notes": ["Aligned by the mean electrostatic potential, HSE06's valence-band top lies 0.28 eV below r²SCAN+rVV10's, and its conduction-band bottom 0.29 eV above r²SCAN+rVV10's, whose gap is 1.47 eV with the supercell's settings. Unless it is said below, a deep level stays put while those edges move, so its depth changes by that edge's shift.", "The level (+1/0) is shallow: no deeper state of its electron was found by a search that began in PBEsol, and a hydrogen-like model with a calculated band mass of 0.92 free-electron masses binds it by roughly 0.11 eV.", "At a charge of +1, it has 1 Si at 2.58 Å and 2 Sc at 3.05 Å, where Se had 1 Si at 2.29 Å and 2 Sc at 2.74 Å.", "At a charge of −1 the extra electrons spread widely from each of the search's usual starting structures that settled in PBEsol, whose conduction band lies too low. So four distorted starting structures were relaxed again at a k-point where that band lies 0.08 eV higher. None gave a settled structure with those electrons localised in the gap. A DX centre isn't ruled out.", "I₂ is taken as no richer than at 1000 K and 1 bar, and all else is at 0 K. With the Fermi level less than 0.13 eV above the valence-band top its energy is below zero, so it would form until it had pushed the Fermi level back."]}, "run_times": {"this_property": ["Our DFT code, r²SCAN single point, 2 runs (10 atoms): 7 s (50 k-points) and 13 s (196 k-points) on 4 vCPUs (AMD EPYC).", "Our DFT code, r²SCAN single point with band energies, 4 runs (10 atoms): from 7 s (98 k-points, bands at 4 k-points) to 16 s (50 k-points, bands at 65 k-points) on 4 vCPUs (AMD EPYC), summing to 48 s.", "Our DFT code, HSE06 single point with band energies (10 atoms, 81 k-points, bands at 3 k-points): 13 min on 16 vCPUs (AMD EPYC).", "Our DFT code, r²SCAN DFPT Γ-point phonons, permittivity and Born charges with their ground state (10 atoms, 81 k-points, further k-points of its own for the field's response): 57 s on 16 vCPUs (AMD EPYC).", "pydefect, finite-size charge corrections, 9 runs: 2 to 4 s each on 4 vCPUs, summing to 26 s.", "Its runs, timed or not, include those on the perfect crystal, and any on an element, but not those behind its hull of competing phases."]}}